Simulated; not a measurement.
{"formula": "Y2AgGa8", "space_group": "P4/mmm", "property": "plasma frequency and Fermi velocity", "method": {"name": "r²SCAN", "program": "The DFT code and BoltzTraP2 26.3.1", "known_error": "In our tests on 28 metals, its plasma frequencies missed the measured ones by 13% in the median and were mostly too high, most of all in the magnets Fe and FeSn, at 1.7 and 2.6 times the measured."}, "notes": ["BoltzTraP2 interpolated the bands from 4301 irreducible k-points. The sums over the Fermi surface are at 300 K, without spin–orbit coupling. The plasma frequency is Drude's, unscreened. All electrons are taken to have one mean free path λ, which isn't calculated. Correlations that make electrons heavier are left out."], "structure": {"cell": {"a": 4.368, "c": 11.094}, "sites": [["Y", "2g", 0, 0, 0.3146], ["Ag", "1a", 0, 0, 0], ["Ga", "2e", 0, 0.5, 0.5], ["Ga", "2h", 0.5, 0.5, 0.3059], ["Ga", "4i", 0, 0.5, 0.1314]], "relaxed_in": "r²SCAN", "starting_structure": "a calculated one from the Alexandria database"}, "values": {"plasma_frequency_eV": 5.29, "rms_fermi_velocity_1e5_m_per_s": 7.9, "resistivity_times_mean_free_path_1e-16_ohm_m2": 14.7, "lowest_plasma_frequency_eV": 4.26, "highest_plasma_frequency_eV": 5.73, "resistivity_times_mean_free_path_along_best_axis_1e-16_ohm_m2": 12.9, "resistivity_times_mean_free_path_along_worst_axis_1e-16_ohm_m2": 20.3}, "ground_state": {"method": "r²SCAN", "program": "dft", "energy_above_hull_meV_per_atom": 86, "magnetic_order": "none"}, "notes_on_the_results": {"notes": ["The plasma frequency is 5.73 eV in the ab plane and 4.26 along c, with a root mean square of 5.29. On their own k-mesh, these sums have 0.33 states per eV and atom at the Fermi level.", "The resistivity times λ is 12.9 × 10⁻¹⁶ Ω m² in the ab plane and 20.3 along c, with a harmonic mean of 14.7."]}, "run_times": {"this_property": ["r²SCAN single point with band energies (11 atoms, 200 k-points, bands at 50 k-points): 16 s on 4 vCPUs (AMD EPYC).", "r²SCAN single point with band energies, 12 runs (11 atoms, 200 k-points): from 10 s (bands at 105 k-points) to 48 s (bands at 1,632 k-points) on 16 vCPUs (AMD EPYC), summing to 5.2 min.", "BoltzTraP2, band interpolation and Boltzmann transport, 5 runs (11 atoms, 6 bands): from 6 s (50 irreducible k-points) to 24 s (1,632 irreducible k-points) on 4 vCPUs (AMD EPYC), summing to 61 s.", "BoltzTraP2, band interpolation and Boltzmann transport (11 atoms, 6 bands, 4,301 irreducible k-points): 1.9 min on 32 vCPUs (AMD EPYC).", "Together these used 2.5 vCPU-hours."]}}